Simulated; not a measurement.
{"formula": "Ge5TeSe4", "space_group": "C2/m", "property": "refractive index and optical absorption", "method": {"name": "r²SCAN with spin–orbit coupling, by independent particles, with the shift that would give HSE06's gap without the coupling, and without excitons, local fields or phonons", "program": "dft"}, "notes": ["Optical spectrum by independent particles, in the DFT code with r²SCAN and spin–orbit coupling, on the structure that r²SCAN relaxed, without excitons, local fields or phonons. Each transition is smeared by 0.1 eV, which limits how well an onset is placed."], "caution": "Some of these results are doubtful; see the notes after them.", "structure": {"cell": {"a": 13.344, "b": 4.028, "c": 9.889, "beta": 119.41}, "sites": [["Ge", "2a", 0, 0, 0], ["Ge", "4i", 0.2057, 0, 0.8047], ["Ge", "4i", 0.4012, 0, 0.6166], ["Te", "2c", 0, 0, 0.5], ["Se", "4i", 0.2017, 0, 0.2914], ["Se", "4i", 0.406, 0, 0.1058]], "relaxed_in": "r²SCAN", "starting_structure": "a calculated one from the Alexandria database"}, "values": {"refractive_index_at_589_nm": null, "onset_of_direct_absorption_at_1_per_μm_eV": null}, "ground_state": {"method": "r²SCAN", "program": "dft", "energy_above_hull_meV_per_atom": 104, "magnetic_order": "none"}, "notes_on_the_results": {"notes": ["Since the unshifted direct gap with the coupling is so narrow, none of the figures in these notes is given as a value.", "Every transition is moved up by 0.17 eV, which without the coupling would make the least direct gap 0.34 eV, as in HSE06. The coupling narrows r²SCAN's least direct gap by 0.05 eV, to 0.12 eV, which the shift makes 0.29 eV. It narrows r²SCAN's band gap by 0.05 eV, and the same change turns the 0.34 eV in HSE06 into 0.29 eV.", "Averaged over polarisations, absorption reaches 1 per μm (10⁴ cm⁻¹) at 0.29 eV, which is at the band gap of 0.29 eV, and 10 per μm at 0.87 eV. At 589 nm (2.10 eV) it is 136 per μm.", "Up to 7 eV, the mean ε₂ has a peak of 75 at 2.0 eV.", "With the ions held, the mean permittivity is 57.85 in the static limit, for a long-wave index of 7.61 and a birefringence of 0.482. At 589 nm the mean refractive index is 6.02 (5.96 at 21° from a, 6.04 along b and 6.09 at 51° from c), with a birefringence of 0.125. That photon's energy lies above the direct gap, so the index there is the real part of a complex one, and can change fast with the wavelength. The mean index doesn't rise from 656 nm to 486, where it is 7.23 and 2.78, so it has no Abbe number.", "Sunlight (AM1.5G) offers 69.0 mA/cm² above the band gap of 0.29 eV, of which a film 500 nm thick on a mirror, with no reflection at its front, absorbs 68.9. With only the radiative loss of a perfect absorber with that gap, the film's efficiency would be 4.8%.", "Without the coupling, by the same functional and shift, absorption would reach 1 per μm at 0.34 eV, which is at its band gap of 0.34 eV; at 589 nm the absorption would be 134 per μm and the index 6.12; the film's efficiency would be 7.0%.", "The shift exceeds the unshifted direct gap with the coupling, so the strength of the absorption near the edge is uncertain. With the coupling the unshifted direct gap is under 0.15 eV. In this sum one k-point at so narrow a gap stands for its whole cell of the mesh, or is missed, so the absorption near the edge and the permittivity can be out several times over.", "The remaining notes are on the crystal's structure and ground state.", "In r²SCAN, a gap as narrow as this crystal's is often half the real one, or less."], "on_the_method": {"known_error": "Our tests don't cover a spectrum that fails its checks."}}, "run_times": {"this_property": ["r²SCAN single point (10 atoms, 48 k-points): 20 s on 4 vCPUs (Intel Xeon).", "HSE06 single point with band energies, 3 runs (10 atoms, 81 k-points, bands at 5 k-points): 41 to 47 s each on 16 vCPUs (AMD EPYC), summing to 2.2 min.", "r²SCAN+SOC single point with band energies (10 atoms, 81 k-points, with a search for the band edges over many further k-points): 16 s on 16 vCPUs (AMD EPYC).", "r²SCAN+SOC ground state and band symmetries (10 atoms, 6×6×6 k-mesh): 85 s on 16 vCPUs (AMD EPYC).", "r²SCAN+SOC single point with independent-particle optics (10 atoms, 189 k-points, 1,512-point k-mesh for the optics, 88 empty bands): 46 min on 16 vCPUs (AMD EPYC).", "r²SCAN single point with independent-particle optics, 2 runs (10 atoms, 44 empty bands): 1.7 min (189 k-points, 1,512-point k-mesh for the optics) and 23 min (144 k-points) on 16 vCPUs (AMD EPYC).", "Together these used 20 vCPU-hours."]}}